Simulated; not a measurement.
{"material": "amorphous Sb₅Se₇₂Te₂₃", "nominal_atomic_percent": {"Sb": 5.0, "Se": 72.0, "Te": 23.0}, "how_its_cells_were_made": "A learned potential (a NEP) cooled 6 melts of about 100 atoms (starting temperature 1200 K) at 0.7 K/ps, under 0.3 GPa, and another, PET-MAD, annealed them. VASP, in r²SCAN+rVV10 without spin, then relaxed each glass's atoms and volume at 0 K. The melts were cooled under a load, which was chosen to bring six trial glasses near their measured densities. So fast a quench leaves more disorder than a real glass has, and the composition may really crystallise or unmix.", "cell": "Number 2 of 6. One cell's values scatter about the glass's.", "atoms_in_the_cell": {"Sb": 6, "Se": 73, "Te": 23}, "structure": {"method": "A learned potential's quench, last relaxed in r²SCAN+rVV10 by our DFT code.", "cubic_cell_side_angstrom": 14.915, "positions_angstrom": {"Sb": [[0.41, 13.97, 12.36], [12.61, 7.81, 4.32], [11.95, 4.33, 3.2], [13.2, 2.64, 8.11], [4.21, 9.33, 2.41], [12.11, 11.93, 8.76]], "Se": [[0.33, 2.75, 4.0], [2.79, 1.18, 10.87], [14.51, 4.75, 2.96], [5.16, 3.03, 12.42], [9.42, 12.89, 9.87], [3.11, 12.7, 7.18], [4.08, 1.06, 8.91], [3.27, 6.34, 6.7], [2.77, 12.02, 12.01], [14.29, 8.47, 14.07], [7.85, 14.68, 6.36], [14.67, 4.47, 7.07], [0.62, 0.49, 10.14], [12.66, 14.43, 9.23], [8.11, 5.56, 12.38], [8.96, 8.05, 2.81], [4.23, 6.7, 2.69], [0.83, 2.12, 1.19], [9.77, 13.43, 0.3], [10.57, 3.03, 12.09], [1.0, 11.18, 2.75], [11.61, 6.0, 7.2], [3.09, 2.52, 6.19], [1.94, 9.56, 6.12], [13.47, 0.78, 6.2], [11.67, 7.3, 12.1], [12.92, 1.58, 4.04], [1.11, 1.96, 13.66], [2.14, 0.26, 1.53], [7.39, 7.33, 11.04], [13.09, 9.08, 6.68], [8.16, 14.02, 13.57], [10.61, 0.59, 8.76], [2.61, 13.86, 5.08], [7.8, 1.62, 7.85], [10.02, 7.29, 4.76], [8.86, 11.0, 11.11], [10.87, 3.75, 7.45], [5.7, 6.28, 9.74], [12.9, 14.85, 13.1], [14.75, 5.21, 12.76], [5.88, 6.02, 1.13], [11.49, 2.72, 1.2], [2.67, 9.64, 0.26], [13.29, 10.49, 14.83], [11.48, 9.96, 1.33], [2.49, 7.79, 11.57], [10.09, 7.25, 8.53], [14.72, 11.96, 8.16], [9.56, 4.57, 10.71], [7.17, 11.59, 7.48], [3.95, 9.93, 9.01], [3.49, 4.34, 13.48], [7.37, 4.71, 4.18], [10.65, 10.88, 12.71], [14.02, 2.97, 12.98], [2.71, 3.88, 4.37], [9.59, 6.21, 1.32], [0.66, 13.35, 0.59], [5.91, 1.06, 0.59], [13.85, 11.88, 11.74], [1.09, 5.14, 10.78], [11.92, 6.46, 1.54], [11.2, 12.32, 6.27], [6.23, 2.64, 4.24], [6.81, 2.69, 14.06], [1.13, 7.83, 0.57], [4.87, 13.8, 8.19], [12.24, 10.25, 3.53], [6.39, 9.34, 0.92], [0.3, 8.24, 7.27], [11.57, 8.34, 10.01], [4.03, 12.6, 0.93]], "Te": [[7.13, 1.05, 10.25], [13.24, 14.21, 0.67], [0.3, 10.45, 10.14], [10.43, 14.7, 5.91], [6.33, 11.71, 5.0], [4.54, 2.44, 2.34], [9.24, 2.13, 2.2], [6.29, 9.34, 8.26], [9.69, 0.58, 11.34], [9.9, 8.59, 13.45], [6.67, 11.73, 1.76], [4.05, 9.68, 11.61], [6.07, 6.49, 5.57], [1.3, 8.76, 3.78], [4.19, 13.57, 13.55], [0.38, 12.78, 4.6], [8.72, 11.02, 3.79], [6.64, 12.21, 12.55], [9.31, 14.28, 2.7], [4.64, 6.56, 13.87], [14.02, 5.77, 9.18], [6.95, 5.13, 7.81], [3.48, 4.36, 8.04]]}}, "density": {"method": "The volume that VASP's r²SCAN+rVV10 gave after the learned potential's quench.", "known_error": "It was about 4% under the measured density in 32 chalcogenide glasses and films.", "g_per_cm3": 4.72}, "thermal_conductivity": {"method": "Calculated by the harmonic theory of Allen and Feldman, in r²SCAN+rVV10 without spin, by our plane-wave PAW DFT code. That relaxed the cell's atoms again at its volume, to 0.003 eV/Å, and found its force constants by perturbation theory, at 300 eV and Γ. They were interpolated to 4×4×4 wavevectors. The long-ranged forces of the Born charges are left out in this cell, where the filled and empty levels at that k-point, which may be a defect's, lie within 0.5 eV, and the levels there are smeared by 0.05 eV. A mode's diffusivity sums its couplings to the others by the heat flux, and we gave that sum's delta function a Gaussian's standard deviation of 0.3 meV, which is four spacings of the lower half of the modes. The modes have Bose–Einstein statistics, and the structure is frozen at every temperature. Anharmonicity, the long free paths of sound waves, any electrons' heat and a film's interfaces are left out.", "known_error": "It usually reads low, and it failed its check on changes. For about 35 chalcogenide glasses and films at room temperature, it gave a median of about 0.75 of the measured value, and 0.6 to 1.15 for eight in ten. Most bulk selenides read about 0.7, as did Ge₂Sb₂Te₅, the best-measured film, while one laboratory's films and two Te-rich glasses mostly read high. It followed the changes among bulk Ge–Ga–Se glasses, but among like tellurides it did worse than assuming none. Other temperatures are unchecked, and many such glasses soften or crystallise below 600 K.", "cautions": ["Some of these results are doubtful; see the notes after them."], "at_300_k_w_per_m_k": 0.132, "along_x_y_and_z_at_300_k_w_per_m_k": [0.122, 0.137, 0.137], "by_temperature_w_per_m_k": {"100 K": 0.124, "150 K": 0.129, "200 K": 0.131, "250 K": 0.132, "300 K": 0.132, "400 K": 0.133, "500 K": 0.133, "600 K": 0.133}, "notes_on_the_results": {"cautions": ["In this cell, some interpolated modes away from Γ are imaginary, and are left out."]}}, "run_times": ["r²SCAN+rVV10 relaxation, perturbation theory and Allen–Feldman sums in our DFT code (102 atoms): 3,174 s on 16 vCPUs (AMD EPYC)."]}